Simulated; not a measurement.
{"formula": "K2CePaS4", "space_group": "P2/m", "property": "magnetic ground state among collinear orders", "method": {"name": "r²SCAN+rVV10", "program": "dft", "known_error": "On compounds of Ce, Yb and the actinides in our tests, it told rightly whether a magnet has a net moment or is an antiferromagnet in 29 of 41, and gave moments to 30 of 43 that have no magnetic order. Its competing phases and elements may have used any of our builds. Put on one zero, their energies agreed within 0.13 meV per atom in nine of ten, but about one magnetic run in fifty ended in another state."}, "notes": ["The moments are spins alone, and a site's is that within a sphere whose radius is about 0.4 of its atom's shortest bond.", "The values with spin–orbit coupling rest on a further run, with no atom moved and the spins started along c. All the others leave it out. A small change in Ce's spin doesn't show that the coupling matters little.", "Few compounds of Pa have been made, so a missing competing phase is likelier than usual.", "r²SCAN leaves the 4f electron of trivalent Ce at the Fermi level, which can make an insulator a metal. A partly filled 4f shell has several states in r²SCAN, and a calculation can end in one that is up to 0.1 eV per atom above the lowest.", "A partly filled 5f shell has several states in r²SCAN, and a calculation can end in one that is up to 0.1 eV per atom above the lowest, with another gap and another ranking of the magnetic orders.", "The moments on protactinium are the spins alone, without the orbital moment, which opposes the spin and is usually as large or larger. The real moments on protactinium, and their order, may be quite different, or they may vanish.", "r²SCAN puts the filled 5f levels of protactinium too high and the empty ones too low, which can close a gap.", "r²SCAN+rVV10 can give a metal moments that are too large, or that the real one lacks, and can choose the wrong order.", "The moment on Ce is the spin alone, without the orbital moment, which opposes the spin and is usually larger."], "caution": "Some of these results are doubtful; see the notes after them.", "structure": {"cell": {"a": 7.206, "b": 4.116, "c": 7.679, "beta": 108.05}, "sites": [["K", "1a", 0, 0, 0], ["K", "1e", 0.5, 0.5, 0], ["Ce", "1f", 0, 0.5, 0.5], ["Pa", "1g", 0.5, 0, 0.5], ["S", "2m", 0.246, 0, 0.7126], ["S", "2n", 0.2702, 0.5, 0.2899]], "relaxed_in": "r²SCAN+rVV10", "starting_structure": "a calculated one from the Alexandria database"}, "values": {"magnetic_order": "antiferromagnetic", "kind_of_order_is_decided_in_this_method": true, "net_moment_μB_per_formula_unit": 0.0, "site_moments_μB": {"Ce": [1.03, -1.03], "Pa": [1.24, -1.24]}, "with_spin_orbit": {"sizes_of_spin_moments_μB": {"Ce": 1.02, "Pa": 1.11}}, "without_it_on_the_same_k_points": {"sizes_of_spin_moments_μB": {"Ce": 1.03, "Pa": 1.24}}, "list_of_orders": [{"order": "the ground state's order (spins opposed in none of the Pa–Pa pairs at 4.11 Å, all at 7.17 Å, all of the Ce–Ce pairs at 7.70 Å and half of the Ce–Pa pairs at 4.13 Å)", "energy_meV_per_magnetic_atom": -6.5}, {"order": "parallel spins", "energy_meV_per_magnetic_atom": 0}, {"order": "Ce opposed to Pa (spins opposed in none of the Pa–Pa pairs at 4.11 Å, none at 7.17 Å, none of the Ce–Ce pairs at 7.70 Å and all of the Ce–Pa pairs at 4.13 Å)", "energy_meV_per_magnetic_atom": 2.1}, {"order": "spins opposed in all of the Pa–Pa pairs at 4.11 Å, all at 7.17 Å, none of the Ce–Ce pairs at 7.70 Å and half of the Ce–Pa pairs at 4.13 Å", "energy_meV_per_magnetic_atom": 29}]}, "ground_state": {"method": "r²SCAN+rVV10", "program": "dft", "energy_above_hull_meV_per_atom": 53}, "notes_on_the_results": {"notes": ["By their coarse meshes of k-points, the list's energies can be several meV off.", "Pa spins are parallel out to 4.12 Å, and opposed in all of the Pa–Pa pairs at 7.21 Å and in all at 7.68 Å. Ce spins are parallel out to 4.12 Å, and opposed in all of the Ce–Ce pairs at 7.21 Å and in all at 7.68 Å. The spins form (1 0 −1) layers 3.0 Å apart, two up and two down.", "This is the lowest state found from 11 collinear starts. The list's distances and energies, per Ce or Pa atom, are from rougher runs with fewer k-points, on the structure relaxed from parallel spins. With the two compared states relaxed and with the full k-points, this state lies 7.6 meV per Ce or Pa atom below parallel spins. The list leaves out further states, from +13.2 up.", "Spin–orbit coupling takes the ground state's density of states at the Fermi level from 0.41 to 0.50 per eV per atom."]}}